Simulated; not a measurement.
{"formula": "Fe2(SeO4)3", "space_group": "P2_1/c", "property": "surface energy and band edges", "of": {"face": "(0 1 0)", "termination": "O (out of Se2O3), with 2 O at 0.63 Å, O at 0.83 Å, half a plane of Se at 1.17 Å, O at 1.86 Å, Se2O2 (out of Se2O3) at 2.32 Å, O at 2.52 Å, 2 O at 2.69 Å, 2 Fe at 3.09 Å, O at 3.18 Å, 2 O at 3.38 Å, O at 3.59 Å, 2 Fe at 3.67 Å, 2 O at 4.08 Å, O at 4.24 Å, Se2O3 at 4.45 Å, O at 4.90 Å, 2 O at 5.10 Å, O at 5.30 Å and 2 Se at 5.62 Å beneath it as cut"}, "method": {"name": "r²SCAN+U (U = 2.5 eV on Fe) on a slab, with HSE06 for the band edges that are marked so", "program": "dft", "known_error": "Magnets with a gap are untested, and on ten faces of other crystals ionisation energies were on average 0.8 eV too low in r²SCAN and 0.4 eV off in HSE06, and up to 1.7 and 1.1 too low. No slab in those tests had a U."}, "notes": ["The slab was started in the crystal's magnetic order, and no other was tried at the face.", "The band edges are the crystal's own, and leave out the face's states in the gap.", "The moments are sizes, for each element's outermost atoms, however deep those lie. Each is within a sphere whose radius is about 0.4 of its atom's shortest bond, so a change in that bond at the face changes the value by that alone.", "The cut isn't flat, but goes round some atoms.", "The cut breaks 7.8 Fe–O (1.98 to 2.07 Å) bonds per nm², for the two new faces together.", "With a U, the d or f electrons at a face may have several states, and no other was sought.", "The slab is bare and stoichiometric. A learned potential (PET-OMat) chose its cut and starting positions, from which r²SCAN+U relaxed it, with its middle held. A reconstruction may have been missed.", "The remaining notes are on the crystal's structure and ground state.", "In our tests on oxides, the gap in r²SCAN with a U missed measured ones by 0.5 eV on average, and was about as often too wide as too narrow.", "r²SCAN+U can choose the wrong magnetic order, or give one to a crystal that really has none."], "caution": "Some of these results are doubtful; see the notes after them.", "structure": {"cell": {"a": 8.577, "b": 8.939, "c": 14.604, "beta": 124.66}, "sites": [["Fe", "4e", 0.1308, 0.0322, 0.3828], ["Fe", "4e", 0.3675, 0.0322, 0.1155], ["Se", "4e", 0.0323, 0.6186, 0.6434], ["Se", "4e", 0.2554, 0.1242, 0.6522], ["Se", "4e", 0.4561, 0.7471, 0.9933], ["O", "4e", 0.0367, 0.7143, 0.1907], ["O", "4e", 0.1143, 0.0795, 0.6897], ["O", "4e", 0.1178, 0.0034, 0.2443], ["O", "4e", 0.1467, 0.0962, 0.5183], ["O", "4e", 0.1644, 0.6113, 0.5946], ["O", "4e", 0.1901, 0.0762, 0.9536], ["O", "4e", 0.2499, 0.6701, 0.9459], ["O", "4e", 0.2969, 0.1957, 0.1769], ["O", "4e", 0.3771, 0.1227, 0.4352], ["O", "4e", 0.45, 0.023, 0.7211], ["O", "4e", 0.4574, 0.6878, 0.3882], ["O", "4e", 0.4947, 0.6217, 0.5827]], "relaxed_in": "r²SCAN+U (U = 2.5 eV on Fe)", "starting_structure": "a calculated one from the Materials Project", "slab": {"atoms": 204, "thickness_A": 26.8, "surface_cell": {"a": 8.58, "b": 12.02, "gamma": 91.3}}}, "values": {"surface_energy_J_per_m2": 0.64, "ionisation_energy_eV": 10.07, "electron_affinity_eV": 7.35, "ionisation_energy_hse06_eV": 11.05, "electron_affinity_hse06_eV": 7.2, "gap_at_face_eV": 1.26, "filled_surface_states_above_valence_top_eV": 1.46, "tensile_surface_stress_averaged_over_directions_N_per_m": 0.2, "outer_atoms_move_out_from_slab_middle_A": {"O": 0.25}, "moment_within_spheres_of_topmost_atoms_μB": {"Fe": 3.8}, "their_moment_within_spheres_in_the_crystal_μB": {"Fe": 4.03}}, "ground_state": {"method": "r²SCAN+U", "program": "dft", "energy_above_hull_meV_per_atom": 0, "magnetic_order": "ferrimagnetic"}, "notes_on_the_results": {"notes": ["Relaxing moves O atoms by up to 1.8 Å, so the values are of a face that has rearranged, and may no longer end as it was cut.", "The surface energy isn't converged with thickness, or else the two slabs' spins or orbitals are in different states: a thinner slab gives 0.75 J/m².", "The gap at the face isn't converged with thickness: a thinner slab's is at most 0.93 eV.", "The surface stress isn't converged with thickness: a thinner slab gives 0.5 N/m.", "The remaining notes are on the crystal's structure and ground state.", "Its opposed Fe moments are equal, as in an antiferromagnet, and it counts as ferrimagnetic only because no symmetry relates their sites."]}, "run_times": {"this_property": ["The learned potential PET-OMat, first guess at the structure, which DFT may not use (68 atoms): 15 s on 4 vCPUs (AMD EPYC).", "The learned potential PET-OMat, screening and relaxations of candidate slabs, 6 runs: from 11 s (at most 96 atoms) to 22 min (at most 200 atoms, 8 faces) on 16 vCPUs (AMD EPYC), summing to 38 min.", "r²SCAN+U relaxation in a fixed cell, 6 runs (spin-polarised, cell with vacuum): from 47 s (68 atoms, 4 k-points, 5 steps) to 18 min (204 atoms, 6 k-points, 11 steps) on 16 vCPUs, summing to 51 min.", "r²SCAN+U single point, 12 runs (spin-polarised): from 20 s (68 atoms, 18 k-points) to 18 min (204 atoms, 12 k-points, cell with vacuum) on 16 vCPUs, summing to 36 min.", "r²SCAN+U single point with band energies, 4 runs (spin-polarised): from 25 s (68 atoms, 8 k-points, bands at 1 k-point) to 34 min (204 atoms, 12 k-points, bands at 17 k-points, cell with vacuum) on 16 vCPUs, summing to 49 min.", "HSE06 single point with band energies (68 atoms, 4 k-points, bands at 3 k-points, spin-polarised): 2.0 min on 32 vCPUs (Intel Xeon).", "HSE06 single point, 3 runs (spin-polarised, cell with vacuum): from 4.1 min (68 atoms, 4 k-points) to 19 min (136 atoms, 2 k-points) on 16 vCPUs, summing to 37 min.", "Together these used 58 vCPU-hours.", "These runs were for 3 cuts of its faces together."]}}